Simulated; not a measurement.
{"formula": "Hf2Ni3Cu4", "space_group": "C2/m", "property": "Bader charges", "method": {"name": "r²SCAN, with Bader's analysis of the density", "program": "our DFT code", "known_error": "In our tests on over 100 crystals, our DFT code's and VASP's mean charges of an element differed by 0.01 e in the median, and by about 0.3 e at most, in perchlorates, where our DFT code's match a calculation with all the electrons."}, "notes": ["A Bader charge is not an oxidation state: in a salt it's usually smaller, and in an alloy it also counts how the atoms share the space.", "Our own script averages the atoms' charges, and gives any maximum of the density on a bond between two like atoms of a non-metal or metalloid to those atoms.", "Electrons between the atoms, as in an electride, count as an atom's unless the density has a maximum there.", "The values leave out spin–orbit coupling."], "structure": {"cell": {"a": 4.737, "b": 8.165, "c": 6.287, "beta": 105.66}, "sites": [["Hf", "4i", 0.4076, 0, 0.7498], ["Ni", "2a", 0, 0, 0], ["Ni", "4e", 0.25, 0.25, 0], ["Cu", "8j", 0.1264, 0.1626, 0.3462]], "relaxed_in": "r²SCAN", "starting_structure": "a calculated one, made by putting other elements into a structure from the Materials Project or the Crystallography Open Database and relaxing it with the learned potential PET-OMat"}, "values": {"mean_charges_e": {"Hf": 1.62, "Ni": -0.53, "Cu": -0.41}, "mean_basin_volumes_Å3": {"Hf": 13.4, "Ni": 12.2, "Cu": 13.4}}, "ground_state": {"method": "r²SCAN", "program": "our DFT code", "energy_above_hull_meV_per_atom": 0, "magnetic_order": "none"}, "run_times": {"this_property": ["Our DFT code, r²SCAN single point with Bader charges (9 atoms, 756 k-points): 27 s on 16 vCPUs (AMD EPYC)."]}}